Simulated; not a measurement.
{"formula": "Fe2(TeO3)Cl2", "space_group": "P2_1/m", "property": "magnetic ordering temperature, exchange couplings and magnons", "method": {"name": "r²SCAN+U+rVV10 (U = 2.5 eV on Fe) fit to collinear orders' energies, with a classical Monte Carlo", "program": "The DFT code and UppASD 6.0.2", "known_error": "On oxides and fluorides with a U it was mostly too low, and came within a quarter of the measured ordering temperature for 7 of 9 in our first test but only 1 of 11 in a second, where it gave 0.1 to 2 times the measured one, and it was far too high for a ferromagnetic iodide."}, "notes": ["These values belong to the calculated collinear order, which may well not be the real one, and another order would have others.", "The couplings are from the energies of collinear orders, with the relaxed crystal held. 25 runs were made, in cells of up to 32 atoms. The k-meshes have 18 to 36 points.", "The model leaves out anisotropy, which can hold a collinear order against a small gain.", "The Curie–Weiss temperature is much rougher than an ordering temperature, and can have the wrong sign where couplings compete.", "A coupling's neighbours are the number of such pairs that an atom of its first site has, on average.", "With the same couplings, quantum spins S would have mean-field and Curie–Weiss temperatures (S + 1)/S times as large as these classical ones.", "With a U the couplings and magnons may still be too strong. Classical spins order too low, which can hide that in the temperature.", "An element's sites are numbered as they come in the structure.", "The values leave out spin–orbit coupling.", "The remaining notes are on the crystal's structure and ground state.", "In our tests on oxides, the gap in r²SCAN with a U missed measured ones by 0.5 eV on average, and was about as often too wide as too narrow.", "r²SCAN+U+rVV10 can choose the wrong magnetic order, or give one to a crystal that really has none."], "caution": "Some of these results are doubtful; see the notes after them.", "values": {"neel_temperature_K": null, "mean_field_temperature_K": null, "curie_weiss_temperature_K": -75, "model_keeps_the_order": false, "magnon_bandwidth_meV": null, "mean_spins_with_what_they_induce_μB": {"Fe1": 4.0, "Fe2": 4.0}, "chief_couplings": [{"pair": "Fe1–Fe2", "distance_Å": 2.99, "neighbours": 2, "spins": "opposed", "J_meV": -1.5}, {"pair": "Fe1–Fe2", "distance_Å": 4.05, "neighbours": 2, "spins": "parallel", "J_meV": -1.0}, {"pair": "Fe1–Fe2", "distance_Å": 5.62, "neighbours": 2, "spins": "opposed", "J_meV": 0.15}, {"pair": "Fe1–Fe2", "distance_Å": 6.25, "neighbours": 2, "spins": "parallel", "J_meV": -0.32}, {"pair": "Fe1–Fe1", "distance_Å": 5.14, "neighbours": 2, "spins": "opposed", "J_meV": -0.6}, {"pair": "Fe1–Fe1", "distance_Å": 6.14, "neighbours": 4, "spins": "opposed", "J_meV": -0.7}, {"pair": "Fe2–Fe2", "distance_Å": 5.14, "neighbours": 2, "spins": "opposed", "J_meV": -10.6}, {"pair": "Fe2–Fe2", "distance_Å": 5.82, "neighbours": 2, "spins": "opposed", "J_meV": -0.21}, {"pair": "Fe2–Fe2", "distance_Å": 6.73, "neighbours": 2, "spins": "parallel", "J_meV": -0.9}]}, "structure": {"cell": {"a": 5.141, "b": 6.732, "c": 8.122, "beta": 105.84}, "sites": [["Fe", "2a", 0, 0, 0], ["Fe", "2e", 0.2677, 0.25, 0.7886], ["O", "2e", 0.2695, 0.25, 0.0784], ["O", "4f", 0.2447, 0.5406, 0.8417], ["Te", "2e", 0.6047, 0.25, 0.2567], ["Cl", "2e", 0.1644, 0.25, 0.4853], ["Cl", "2e", 0.7492, 0.25, 0.7822]], "relaxed_in": "r²SCAN+U+rVV10 (U = 2.5 eV on Fe)", "starting_structure": "a guess, made by putting other elements into another crystal's structure, and relaxing or resizing it with learned potentials"}, "ground_state": {"method": "r²SCAN+U+rVV10", "program": "dft", "energy_above_hull_meV_per_atom": 5, "magnetic_order": "antiferromagnetic"}, "notes_on_the_results": {"notes": ["They are fitted to E = −Σ J e·e over pairs of unit vectors, so a positive J favours parallel spins. There are 15 couplings, out to 6.7 Å, which take in those of longer bonds. Of the couplings, 6 are too small to tell from none, and taken as none. The fit misses the energies by 0.07 meV per spin, where those energies span 16 meV per spin. One of the orders lies 0.47 meV per spin below the calculated order.", "All of one atom's couplings add up to: Fe1 +4.28, Fe2 +19.7 meV. In such a sum each counts as positive where it favours this order. In the model, parallel spins lie 16 meV per spin above this order, with the structure held.", "Cooled in UppASD, the model ends in a spiral or canted state, 0.96 meV per spin below this order. That gain is 13.8% of the cooled state's energy. In that state the Fe1–Fe2 pairs at 2.99 Å that are opposed in this order have a mean cosine of −0.33, and the Fe2–Fe2 pairs at 6.73 Å that are parallel in this order have a mean cosine of −1.00.", "In a classical Monte Carlo (UppASD) the cooled state orders at 21 K, against 89 K in mean field. Since that state isn't the collinear order that was calculated, neither of its temperatures is given as a value. In one direction its order has next to no stiffness, since its layers or chains are hardly coupled or since couplings cancel, and a lone layer or chain of such spins never quite orders. So the Monte Carlo's figure is only an estimate: the temperature at which the order spreads across the finite sample that was simulated, or across one of its layers. Whether and where the real crystal orders would depend on its anisotropy and on quantum fluctuations, which are left out."]}, "run_times": {"this_property": ["r²SCAN+U+rVV10 single point, 22 runs (spin-polarised): from 14 s (32 atoms, 18 k-points) to 58 s (32 atoms, 24 k-points) on 16 vCPUs, summing to 12 min.", "r²SCAN+U+rVV10 single point, 3 runs (16 atoms, 36 k-points, spin-polarised): 38 to 46 s each on 4 vCPUs (Intel Xeon), summing to 2.1 min.", "UppASD, classical Heisenberg Monte Carlo temperature scan with the model's ground state (8 spins and 56 couplings per cell, supercells of some thousands of spins): 69 s on 16 vCPUs (AMD EPYC).", "Together these used 3.6 vCPU-hours."]}}